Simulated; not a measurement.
{"film": "NiSi2", "face": "NiSi₂(111)", "precursor": "NiCp2", "co_reactants": ["Si2H6"], "abbreviations": {"CpH": "cyclopentadiene, C5H6", "Cp": "cyclopentadienyl, C5H5"}, "about": "A calculated cycle of thermal atomic layer deposition (ALD), in growth on one face of the film itself, so it says nothing of nucleation on another material. Its values are calculated, and use a measurement only where they say so. The precursor and the process may never have been tried, and volatility wasn't calculated. * marks an adsorbed species, (g) a gas and (s) a solid. Formulas show which atoms are joined, and no multiple bonds.", "caveat": "In rev-vdW-DF2's tests of this slab with Cl, CO and an adatom, a finer k-mesh than the energies' moved an energy of adsorption by up to 0.02 eV (2.5%), a wider cell (where the site was the same) by 0.009 eV (1.1%), and more held layers by 0.01 eV (1.2%), where the percentages are of those energies' mean size.", "series": ["Thermal ALD on NiSi₂(111) with Si2H6, in which the metal's precursor changes", "Thermal ALD on NiSi₂(111) from NiCp2, in which the co-reactant changes", "Thermal ALD from NiCp2 and Si2H6, in which the film or its face changes"], "conditions": "NiCp2 at 10 Pa for 2 s, then Si2H6 at 100 Pa for 10 s, each followed by 5 s in vacuum.", "method": {"slab": "The slab was cut from the crystal at rev-vdW-DF2's lattice (a = 5.437 Å), and is 10.9 Å thick, with its lowest 50% of atoms held and Si outermost. In rev-vdW-DF2 it had the lowest surface energy of 18 endings of 9 low-index faces that aren't polar, each in its smallest cell, at chemical potentials midway between those of the film's equilibria with its two neighbouring solids.", "dft": "Plane-wave PAW DFT in our DFT code. Each adsorbed fragment and each step was calculated alone on a slab about 11 to 14 Å wide. Learned potentials proposed poses and paths, and rev-vdW-DF2 gave the structures and the adsorbates' harmonic vibrations. r²SCAN+rVV10, optB88-vdW and RPBE are single points on those. optB88-vdW is close kin to rev-vdW-DF2, so their agreement shows little. RPBE has no dispersion, and can leave a molecule unbound on those structures, which acts as a false barrier to its landing, so its kinetics means little for bulky precursors.", "network": "The steps were listed by rule: the loss of each ligand, the scissions of small fragments, chosen transfers of H and of ligands, and the ways to volatile products. A step outside that list may be faster. A metal complex or silane that any of our cycles doses is taken only in the pose in which it lands, even where a step makes it on the face. Some have a form that is lower by 0.2 to about 2 eV, so such a step can be far too slow. A larger ligand breaks down only by the one or two routes that a rough search with the learned potential PET-MAD found easiest, and takes H in one order. That choice matters: for one Ru precursor, adding other cycles' carbon fragments cut the growth 7 to 600 times, and the precursor's own deposition thousands of times.", "rates": "Harmonic transition-state theory, on the adsorbates' own modes less a saddle's lowest, with those under 50 cm⁻¹ raised to that, and ideal gases with their full entropy. There's no tunnelling, and equivalent paths count once. Diffusion and a molecule's landing in its adsorbed state are assumed to have no barrier. An atom joins or leaves a solid, with no barrier, as a bare adatom. On a flat face a lone one usually lies well above the solid, so the last ligand may leave more easily at a real step or island. A metal atom can also do so with one of the face's O, as at a kink, and in a further run with one halogen. Either can give etching, which may or may not be real. Where DFT's layers of a compound film's own elements, or of Al or Zn, gather into islands, atoms also pass straight between those and the solids, which can speed etching as well as growth, though a step's values are a lone adatom's. Other atoms first have to leave theirs.", "simulation": "Our own mean-field rate equations, with 15 sites a nm² and nothing fitted to measurements, ran from the clean face for up to 100 cycles. Residues can go on building up for thousands, so even a growth that isn't marked as still changing may later fall, or stop. By-products never return, one with a metal, Si or B but no C or H leaves no faster than its vapour pressure in that functional allows (where it isn't also a reactant, and the calculated solids and 100 Pa of O2 can make it up; RPBE's is often many powers of ten above the others', and can give false etching), and the face keeps its structure. In a cycle, residues stay on top and block the face, and a solid that their chemical potentials favour is only noted. The precursor was also run by itself, on the steps that all its cycles on this face share, and once more with its metal's carbides, nitrides, oxides and phosphides free to grow and one atomic layer of the film within reach. Any carbon of its own can also become graphite, with no barrier, in a third such run, and in no other. In those three its own O, and its N except on a nitride, are crowded as its other fragments are. No other solid has a surface of its own, so the model can miss the growth of an oxide that ends a real window. The cycles ended sooner only where they repeated exactly, or were very slow to integrate. Any others are marked as still changing if their deposit varied by over 5% plus 0.005 atoms a nm² in the last 30, unless they swing. A swing's mean can depend on the time steps. The metal and each calculated compound of the film's two elements can grow, with no barrier to nucleation or to mixing, though a bare metal atom reaches a compound only through its pure solid, and one atomic layer of the earlier film can react in each cycle, or in the whole of a reactant's run by itself. Many windows rest on that depth. Si or B that nothing takes up stays adsorbed, so its dose limits itself by assumption. Bare foreign adatoms that are under 1e-20 a site name no solid, unless the face also holds islands of them, or bare carbon chains.", "crowding": "A fragment's binding weakens as in DFT's layers of it, or of one with the same two or more atoms other than H, and steeply beyond the densest, which a small cell can make too sharp for a large ligand. Any other, and NH3, is raised by the layer's spreading pressure times its van der Waals footprint, and if it's volatile by at most its binding. Any attraction in DFT's layers is left out, unless single atoms gather into islands. A gas with a calculated vapour pressure counts as volatile above 1e-4 Pa, a sharp switch that can itself start or stop the growth. Only this cycle's own layers lend their curves, so another cycle on this face may crowd the same fragment differently. A molecule that may lie on top of the layer takes almost no room, so one that evaporates slowly can pile up past a layer. A metal complex's saddle is raised as its reactants are, and any other by the mean of its two sides. There are no hydrogen bonds between unlike species, so NH3 and H2O are hindered too much. In 5678 of our rev-vdW-DF2 calculations of a fragment or a saddle in a layer of another, made after this rule was chosen, the mean rise was 0.52 eV, and 0.80 eV by this rule, whose mean error was 0.50 eV (77% of the rises' mean size). 40% of those layers were of O, CO, Cl or F, and 75% on pure metals. A full layer can jam, since a step's products need their whole size in it, which can give a false lack of growth. Growth can be very sensitive to those sizes: making one residue 7% smaller cut one cycle's a hundredfold, and giving fragments that differ only in H their own sizes, in place of one, moved some onsets by over 200 K, in several functionals alike. The model also assumes that H crowds only H, that bare metal atoms crowd only each other, that a co-reactant's own O, N, halogen, Si, B, Al or Zn species crowd only each other (but for O beside a halide or oxide precursor), and that all the rest crowd each other. In DFT's layers those groups do crowd each other. The assumption stands in for a real layer's defects and for reactions on top of it, so the groups' amounts can add up to more than a real face holds. One further run has a single group. Where a layer was calculated in two cells, and its lone fragment binds more strongly in the wider one than in the narrower, that gain is left out, as is any smaller repulsion."}, "checks_against_measurements": ["This model missed our pass mark against published processes (70% of each outcome right, and temperatures within 50 K, better than guessing their median and 75% in order). So did an earlier version, whose cases guided its changes. It ran at its own doses, on flat faces, and is fitted to no case, but wasn't built blind to any. Growth counted, self-limited or not, at any temperature that the paper tried, unless one foreign solid stayed favoured. The figures are rev-vdW-DF2's. Its new cases are too few for a pass. Of 6 processes that grew the metal, it grew it in 3, but all of those are just old cases with one more dose. In 6 that grew an oxide or a nitride, it grew no metal, but nothing else either. For 7 precursors, its temperatures of decomposition were a mean 219 K from the published ones (42% of the absolute temperature; +162 K with its sign), or 120 K (23%; +40 K) if their carbon can become graphite, against 85 K for guessing their median. Many of the published ones are only upper bounds, and one is disputed. On the old cases, which are no test of the changes, it grew the metal in 19 of the 24 that did (RPBE in 4, and rev-vdW-DF2 in 2 if every adsorbate crowds every other), and wrongly in 3 of the 11 that didn't. It was off by 78 K (16%; +58 K) in 18 lowest reported temperatures of growth, against 47 K for guessing, and by 267 K (50%; +255 K) in 8 of decomposition, or 126 K (24%; +37 K) with graphite, against 86 K. Temperatures outside 50 to 650 °C count as those ends, and without graphite 9 of the 15 precursors didn't decompose below 650 °C. Most of the processes that grew the metal burn the ligands of Ru, Rh or Ir, and none confirms the model's growth from a chloride, or of a silicide or an aluminide.", "Against the tabulated enthalpies of 26 whole reactions of 12 precursors (halides, carbonyls and RuO₄), for each molecule of precursor, the mean absolute error was 1.57 eV (47% of the mean size) in rev-vdW-DF2, 1.59 (47%) in r²SCAN+rVV10, 1.94 (57%) in optB88-vdW and 1.76 (52%) in RPBE. Every one was too far uphill in every method, so the methods' spread doesn't show this error. VASP repeated three of them in all but RPBE, and was a further 0.05 to 0.36 eV uphill (2% to 13% of the error). In rev-vdW-DF2, 93 differences between them of over 0.3 eV (5.1 on average) were 15% off, and 95% had the right sign. So rev-vdW-DF2 missed our pass mark (0.5 eV and 15%). For 3 that burn two precursors' ligands, the mean absolute error was 5.53 eV (8.9% of the mean size) in rev-vdW-DF2, 4.46 (7.1%) in r²SCAN+rVV10, 5.67 (9.1%) in optB88-vdW and 4.88 (7.8%) in RPBE. So rev-vdW-DF2 missed our pass mark (the same).", "Against 15 barriers of small molecules on Ru, Rh, Ir and NiAl, derived from measurements (three are those of functionals that match molecular beams, one of them RPBE), the mean absolute error was 0.41 eV (46% of the mean size) in rev-vdW-DF2, 0.50 (55%) in r²SCAN+rVV10, 0.35 (39%) in optB88-vdW and 0.16 (18%) in RPBE. On average rev-vdW-DF2 put the 7 from the gas 0.56 eV (77%) too low, the 5 splittings on the surface 0.29 eV (31%) too low and the 3 recombinations 0.28 eV (22%) too high. In rev-vdW-DF2, 29 differences between them of over 0.2 eV (0.87 on average) were 58% off, and 86% had the right sign. So rev-vdW-DF2 missed our pass mark (0.2 eV and 25%, with differences under 50% off and 85% right in sign). RPBE met it. Trends between faces are barely tested. No measured case had a halogen, a precursor or a large ligand, or was on Mo or a silicide.", "Against 9 binding energies of H, O and small molecules on Ru, Rh and Ir, derived from measurements, the mean absolute error was 0.33 eV (29% of the mean size) in rev-vdW-DF2, 0.49 (43%) in r²SCAN+rVV10, 0.33 (29%) in optB88-vdW and 0.29 (25%) in RPBE. In rev-vdW-DF2, all of them were too strong. RPBE's error is mostly that of NH₃ and two alkanes, which it binds too weakly or not at all. In rev-vdW-DF2, 7 differences between them of over 0.2 eV (0.61 on average) were 25% off, and 100% had the right sign. So rev-vdW-DF2 missed our pass mark (0.2 eV and 25%, with differences under 50% off and 85% right in sign). Trends between faces are barely tested. No measured case had a halogen, a precursor or a large ligand, or was on Mo or a compound."], "this_network": {"fragments": 54, "steps": {"with a saddle": 69, "with no saddle on their lowest proposed path": 2, "with an estimated top": 1}, "layers": 12}, "how_steps_are_given": "Each functional's list is the reaction energy and the barrier (electronic, in eV), and log10 of the rate constant per second at 200, 300 and 400 °C. All are for the bare face, and count from reactants that lie apart, so crowding changes them. A rate is the constant times each reactant's coverage, and a landing's is for one site at its dose's pressure. The bonds and the prefactor are rev-vdW-DF2's, and the prefactor goes with the electronic barrier at 300 °C. The lists of fastest steps rank only scissions, chosen transfers and desorption, and not additions or most other reverse steps, which may be faster.", "cycle": {"simulation": "rev-vdW-DF2's at 275 °C", "outcome": "self-limited growth", "its last cycle's balance for each Ni atom, to two figures, without traces but with side reactions, which an endless supply of gas can make huge": "NiCp2(g) + Si2H6(g) → NiSi2(s) + 2 CpH(g) + 2 H2(g)", "route": "One closed route along that cycle's net flows, for one unit of NiSi2. Others run beside it, so its net reaction needn't be the balance.", "net": {"reaction": "NiCp2(g) + Si2H6(g) → NiSi2(s) + 2 CpH(g) + 2 H2(g)", "electronic energy, and free energy at 200, 300 and 400 °C with each gas at 1 bar, in eV": {"rev-vdW-DF2": [-2.46, -3.44, -3.65, -3.85], "r²SCAN+rVV10": [-2.1, -3.07, -3.28, -3.49], "optB88-vdW": [-2.17, -3.14, -3.35, -3.56], "RPBE": [-2.03, -3.0, -3.21, -3.42]}, "agreement": "The functionals agree on the sign at 300 °C, where they differ by up to 0.44 eV, or 13% of its mean size.", "by_other_methods": {"about": "Enthalpy at 298 K, partly from measurement. The gases and the solid's free atoms are in each method, in Gaussians, with rev-vdW-DF2's vibrations. The atoms condense by their elements' measured enthalpies of sublimation (CRC Handbook, 2000), and a compound forms from its elements in rev-vdW-DF2. It has no spin–orbit coupling, whose lowering of a heavy atom would put deposition further downhill. No rate or simulation uses it. Against the tabulated enthalpies of 12 reductions of gaseous halides and oxides by H₂, the mean absolute error was 0.46 eV (20% of the mean size) in ωB97M-V, 0.55 (23%) in ωB97M(2) and 0.35 (15%) in CCSD(T). So ωB97M-V missed our pass mark (0.5 eV and 15%). On the 26 reactions by which the slabs' methods were checked, the mean absolute error was 0.72 eV (21% of the mean size) in ωB97M-V, 0.85 (25%) in ωB97M(2) and 0.32 (9.4%) in CCSD(T). On the 3 that burn ligands, the mean absolute error was 1.68 eV (2.7% of the mean size) in ωB97M-V, 1.68 (2.7%) in ωB97M(2) and 0.32 (2.1%) in CCSD(T) (on the 1 that gave a value). No scored case had Rh or Ir. The double hybrid ωB97M(2) can break down on Ni and Co complexes: it gives 4.0 eV for Ni(CO)4 → Ni + 4 CO, over twice CCSD(T)'s 1.9. No scored case had Co.", "enthalpy_at_25_°C_eV": {"CCSD(T)": -1.9, "ωB97M-V": -2.31, "ωB97M(2)": -1.44}}}, "doses": [{"dose": "NiCp2", "sum": "NiCp2(g) + 2 Si* → NiSi2(s) + CpH(g) + cyclo[CCHCHCHCH]*", "steps": [{"step": "NiCp2(g) → NiCp2*", "rev-vdW-DF2": [-1.22, 0.0, 3.8, 3.7, 3.7], "r²SCAN+rVV10": [-1.02, 0.0, 3.8, 3.7, 3.7], "optB88-vdW": [-1.25, 0.0, 3.8, 3.7, 3.7], "RPBE": [-0.12, 0.0, -1.4, -1.4, -1.4]}, {"step": "NiCp2* → Ni(Cp)* + (Cp)*", "note": "Its top is the highest of several saddles.", "rev-vdW-DF2": [-1.87, 0.63, 6.7, 7.9, 8.7], "r²SCAN+rVV10": [-1.91, 0.54, 7.7, 8.7, 9.4], "optB88-vdW": [-1.89, 0.55, 7.6, 8.6, 9.3], "RPBE": [-1.37, 0.68, 6.2, 7.4, 8.3], "bonds_at_the_saddle": "Ni–C 2.12 Å", "log10_prefactor": 13.4}, {"step": "Ni(Cp)* → Ni* + (Cp)*", "rev-vdW-DF2": [0.28, 0.51, 7.8, 8.8, 9.4], "r²SCAN+rVV10": [0.31, 0.62, 6.7, 7.8, 8.6], "optB88-vdW": [0.23, 0.49, 8.0, 8.9, 9.5], "RPBE": [0.17, 0.51, 7.9, 8.8, 9.4], "bonds_at_the_saddle": "Ni–C 2.39 Å", "log10_prefactor": 13.2}, {"step": "(Cp)* → cyclo[CCHCHCHCH]* + H*", "rev-vdW-DF2": [0.08, 1.33, -0.6, 1.6, 3.2], "r²SCAN+rVV10": [-0.07, 1.25, 0.2, 2.3, 3.7], "optB88-vdW": [0.13, 1.44, -1.8, 0.6, 2.3], "RPBE": [0.25, 1.5, -2.4, 0.1, 1.9], "bonds_at_the_saddle": "C–H 1.75 Å", "log10_prefactor": 13.3}, {"step": "(Cp)* + H* → CpH*", "rev-vdW-DF2": [-0.36, 0.89, 3.7, 5.2, 6.3], "r²SCAN+rVV10": [-0.34, 0.99, 2.6, 4.3, 5.6], "optB88-vdW": [-0.31, 0.96, 2.9, 4.6, 5.8], "RPBE": [-0.25, 0.92, 3.3, 4.9, 6.1], "bonds_at_the_saddle": "C–H 1.33 Å", "log10_prefactor": 13.0}, {"step": "CpH* → CpH(g)", "rev-vdW-DF2": [1.46, 1.46, 3.5, 6.1, 7.8], "r²SCAN+rVV10": [1.65, 1.65, 1.5, 4.4, 6.4], "optB88-vdW": [1.48, 1.48, 3.3, 5.9, 7.7], "RPBE": [0.45, 0.45, 13.0, 13.1, 13.1], "log10_prefactor": 18.9}, {"step": "Ni* → Ni(s)", "reaction_energy_eV": {"rev-vdW-DF2": 0.28, "r²SCAN+rVV10": 0.28, "optB88-vdW": 0.23, "RPBE": 0.4}}, {"step": "1/2 Ni(s) + Si* → 1/2 NiSi2(s)", "times": "2", "reaction_energy_eV": {"rev-vdW-DF2": -0.59, "r²SCAN+rVV10": -0.73, "optB88-vdW": -0.47, "RPBE": -0.49}}]}, {"dose": "Si2H6", "sum": "cyclo[CCHCHCHCH]* + Si2H6(g) → CpH(g) + 2 H2(g) + 2 Si*", "steps": [{"step": "Si2H6(g) → Si2H6*", "rev-vdW-DF2": [-0.36, 0.0, 5.0, 5.0, 4.9], "r²SCAN+rVV10": [-0.35, 0.0, 5.0, 5.0, 4.9], "optB88-vdW": [-0.44, 0.0, 5.0, 5.0, 4.9], "RPBE": [0.2, 0.2, 0.2, 0.8, 1.3]}, {"step": "Si2H6* → SiH3SiH2* + H*", "rev-vdW-DF2": [-0.76, 0.55, 7.0, 7.9, 8.5], "r²SCAN+rVV10": [-0.98, 0.57, 6.8, 7.7, 8.4], "optB88-vdW": [-0.74, 0.6, 6.5, 7.5, 8.1], "RPBE": [-0.68, 0.67, 5.7, 6.8, 7.6], "bonds_at_the_saddle": "Si–H 1.73 Å", "log10_prefactor": 12.7}, {"step": "SiH3SiH2* → SiH2* + SiH3*", "rev-vdW-DF2": [-0.25, 0.66, 5.1, 6.3, 7.1], "r²SCAN+rVV10": [-0.34, 0.72, 4.4, 5.7, 6.6], "optB88-vdW": [-0.17, 0.77, 3.9, 5.3, 6.3], "RPBE": [-0.1, 0.81, 3.5, 4.9, 6.0], "bonds_at_the_saddle": "Si–Si 2.53 Å", "log10_prefactor": 12.1}, {"step": "SiH3* → SiH2* + H*", "rev-vdW-DF2": [0.04, 0.74, 4.7, 6.0, 6.9], "r²SCAN+rVV10": [-0.04, 0.82, 3.8, 5.2, 6.3], "optB88-vdW": [0.12, 0.84, 3.6, 5.1, 6.1], "RPBE": [0.11, 0.83, 3.7, 5.1, 6.2], "bonds_at_the_saddle": "Si–H 1.59 Å", "log10_prefactor": 12.5}, {"step": "SiH2* → SiH* + H*", "times": "2", "rev-vdW-DF2": [-0.1, 0.39, 9.5, 10.1, 10.5], "r²SCAN+rVV10": [-0.14, 0.42, 9.1, 9.8, 10.3], "optB88-vdW": [-0.12, 0.42, 9.2, 9.9, 10.3], "RPBE": [-0.13, 0.37, 9.7, 10.3, 10.7], "bonds_at_the_saddle": "Si–H 1.98 Å", "log10_prefactor": 13.5}, {"step": "SiH* → Si* + H*", "times": "2", "note": "Its lowest proposed path only rose, with no saddle, so the barrier is a lower bound for that path.", "rev-vdW-DF2": [-0.28, 0.14, 11.8, 12.0, 12.2], "r²SCAN+rVV10": [-0.3, 0.19, 11.3, 11.6, 11.8], "optB88-vdW": [-0.32, 0.14, 11.8, 12.0, 12.2], "RPBE": [-0.33, 0.14, 11.8, 12.0, 12.1], "log10_prefactor": 13.2}, {"step": "cyclo[CCHCHCHCH]* + H* → (Cp)*", "rev-vdW-DF2": [-0.08, 1.25, 0.3, 2.6, 4.2], "r²SCAN+rVV10": [0.07, 1.33, -0.5, 1.9, 3.6], "optB88-vdW": [-0.13, 1.31, -0.4, 2.0, 3.7], "RPBE": [-0.25, 1.25, 0.3, 2.5, 4.2], "bonds_at_the_saddle": "C–H 1.75 Å", "log10_prefactor": 13.6}, {"step": "(Cp)* + H* → CpH*", "values": "as above"}, {"step": "CpH* → CpH(g)", "values": "as above"}, {"step": "2 H* → H2*", "times": "2", "rev-vdW-DF2": [0.52, 1.32, 0.0, 2.3, 3.9], "r²SCAN+rVV10": [0.79, 1.58, -2.8, 0.0, 1.9], "optB88-vdW": [0.54, 1.36, -0.5, 1.9, 3.5], "RPBE": [0.45, 1.36, -0.5, 1.9, 3.5], "bonds_at_the_saddle": "H–H 1.08 Å", "log10_prefactor": 13.9}, {"step": "H2* → H2(g)", "times": "2", "rev-vdW-DF2": [0.05, 0.05, 11.3, 11.2, 11.1], "r²SCAN+rVV10": [0.04, 0.04, 11.4, 11.3, 11.2], "optB88-vdW": [0.06, 0.06, 11.1, 11.1, 11.0], "RPBE": [-0.02, 0.0, 12.0, 11.8, 11.6], "log10_prefactor": 11.6}]}]}, "competing_reactions": {"fastest_steps_of_each_reactant_and_ligand": {"NiCp2*": [{"step": "NiCp2* → NiCp2(g)", "rev-vdW-DF2": [1.22, 1.22, 6.4, 8.5, 10.0], "r²SCAN+rVV10": [1.02, 1.02, 8.5, 10.2, 11.4], "optB88-vdW": [1.25, 1.25, 6.1, 8.3, 9.8], "RPBE": [0.12, 0.12, 13.0, 13.1, 13.1], "log10_prefactor": 19.2}, {"step": "NiCp2* → Ni(Cp)* + (Cp)*", "values": "as above"}, {"step": "NiCp2* + H* → Ni(Cp)* + CpH*", "note": "Its top isn't a converged saddle, but is held where a learned potential's was.", "rev-vdW-DF2": [-2.23, 0.64, 6.7, 7.9, 8.7], "r²SCAN+rVV10": [-2.25, 0.55, 7.5, 8.6, 9.3], "optB88-vdW": [-2.19, 0.62, 6.8, 8.0, 8.8], "RPBE": [-1.62, 0.61, 7.0, 8.1, 8.9], "log10_prefactor": 13.5}], "Si2H6*": [{"step": "Si2H6* → Si2H6(g)", "rev-vdW-DF2": [0.36, 0.36, 11.8, 12.3, 12.6], "r²SCAN+rVV10": [0.35, 0.35, 11.9, 12.4, 12.7], "optB88-vdW": [0.44, 0.44, 11.0, 11.6, 12.0], "RPBE": [-0.2, 0.0, 13.0, 13.1, 13.1], "log10_prefactor": 15.5}, {"step": "Si2H6* → SiH3SiH2* + H*", "values": "as above"}, {"step": "Si2H6* → 2 SiH3*", "rev-vdW-DF2": [-1.05, 0.83, 3.4, 4.8, 5.9], "r²SCAN+rVV10": [-1.28, 0.86, 3.0, 4.6, 5.6], "optB88-vdW": [-1.03, 0.92, 2.3, 4.0, 5.2], "RPBE": [-0.9, 1.07, 0.8, 2.7, 4.1], "bonds_at_the_saddle": "Si–Si 2.61 Å", "log10_prefactor": 12.1}], "(Cp)*": [{"step": "(Cp)* → cyclo[CCHCHCHCH]* + H*", "values": "as above"}, {"step": "(Cp)* → CHCHCHCHCH*", "rev-vdW-DF2": [0.44, 1.66, -4.8, -1.9, 0.2], "r²SCAN+rVV10": [0.29, 1.63, -4.4, -1.5, 0.5], "optB88-vdW": [0.39, 1.69, -5.1, -2.1, 0.0], "RPBE": [0.52, 1.88, -7.1, -3.8, -1.4], "bonds_at_the_saddle": "C–C 2.45 Å", "log10_prefactor": 12.8}]}, "the_precursor_alone": {"about": "One dose and purge of the precursor on the clean face at 400 °C, in rev-vdW-DF2's simulation.", "gases_given_off_less_taken_up_per_nm2": {"NiCp2(g)": -3.9, "CpH(g)": 3.9, "C2H2(g)": 0.038}, "left_on_each_nm2": {"cyclo[CCHCHCHCH]*": 3.9, "Si*": 0.91}, "one_of_its_routes": "NiSi2(s) + NiCp2(g) → 2 NiSi(s) + CpH(g) + cyclo[CCHCHCHCH]*", "steps": [{"step": "NiCp2(g) → NiCp2*", "values": "as above"}, {"step": "NiCp2* → Ni(Cp)* + (Cp)*", "values": "as above"}, {"step": "Ni(Cp)* → Ni* + (Cp)*", "values": "as above"}, {"step": "(Cp)* → cyclo[CCHCHCHCH]* + H*", "values": "as above"}, {"step": "(Cp)* + H* → CpH*", "values": "as above"}, {"step": "CpH* → CpH(g)", "values": "as above"}, {"step": "Ni* → Ni(s)", "values": "as above"}, {"step": "NiSi2(s) → NiSi(s) + Si*", "times": "2", "reaction_energy_eV": {"rev-vdW-DF2": 0.1, "r²SCAN+rVV10": 0.3, "optB88-vdW": -0.01, "RPBE": 0.04}}, {"step": "1/2 Ni(s) + Si* → 1/2 NiSi2(s)", "times": "2", "values": "as above"}]}, "by_thermodynamics": {"about": "Each reactant's most favourable overall reaction by itself or with the film, whatever its rate, among the calculated solids and this network's gases, by rev-vdW-DF2's free energy at 300 °C.", "NiCp2": {"reaction": "11 NiSi2(s) + NiCp2(g) → 12 NiSi(s) + 10 SiC(s) + 5 H2(g)", "electronic energy, and free energy at 200, 300 and 400 °C with each gas at 1 bar, in eV": {"rev-vdW-DF2": [-9.25, -11.6, -11.86, -12.13], "r²SCAN+rVV10": [-8.64, -10.99, -11.25, -11.52], "optB88-vdW": [-10.28, -12.62, -12.89, -13.16], "RPBE": [-5.39, -7.73, -7.99, -8.26]}, "agreement": "The functionals agree on the sign at 300 °C, where they differ by up to 4.90 eV, or 45% of its mean size."}, "Si2H6": {"reaction": "Si2H6(g) → 2 Si(s) + 3 H2(g)", "electronic energy, and free energy at 200, 300 and 400 °C with each gas at 1 bar, in eV": {"rev-vdW-DF2": [-0.58, -1.56, -1.74, -1.92], "r²SCAN+rVV10": [-0.48, -1.46, -1.64, -1.82], "optB88-vdW": [-0.52, -1.49, -1.67, -1.86], "RPBE": [-0.12, -1.1, -1.28, -1.46]}, "agreement": "The functionals agree on the sign at 300 °C, where they differ by up to 0.46 eV, or 29% of its mean size."}}, "decomposition_in_the_gas": {"method": "Single points in Gaussian bases in our DFT code, on PBE0-D3(BJ) structures, for the single steps that a search with the learned potential OrbMol-v2 found likeliest. Saddles have transition-state theory's rates, and bonds that break without one a ceiling, from rejoining at every collision. The rates are for 10 Pa of the vapour in 100 Pa of N2, and are forward ones alone, so less is lost where the products rejoin. Surfaces, chains and routes of several steps aren't counted, and can be far faster. Against 5 measured rates of silanes' and aluminium alkyls' eliminations at high pressure, the rates were off by a mean factor of 18.1 in ωB97M-V, 19.8 in PBE0-D3(BJ) and 86.0 in r²SCAN-D4. As free-energy barriers, in ωB97M-V, 8 differences between them of over 0.2 eV (0.68 on average) were 29% off, and 100% had the right sign. So ωB97M-V missed our pass mark (tenfold, with differences under 50% off and 85% right in sign). No transition metal's rate was checked, nor the slowing at low pressure. These rates aren't in the simulation.", "NiCp2": {"fastest_at_400_°C": "NiCp2 → NiCp + Cp", "doubts": ["Some of these results are doubtful; see the notes after them."], "log10 of a ceiling on the calculated channels' forward rate per second at 200, 300 and 400 °C": {"ωB97M-V": [-16.3, -10.0, -5.5], "PBE0-D3(BJ)": [-17.3, -10.8, -6.2], "r²SCAN-D4": [-20.6, -13.5, -8.5], "ωB97M(2)": [-19.8, -12.8, -7.9], "CCSD(T)": [-20.6, -13.5, -8.5]}, "notes_on_the_results": {"doubts": ["ωB97M-V's energy of NiCp2 → NiCp + Cp is 38 kJ/mol below CCSD(T)'s 390 (both electronic), so the main value is unsure."]}}, "Si2H6": {"fastest_at_400_°C": "Si2H6 → SiH4 + SiH2", "doubts": ["Some of these results are doubtful; see the notes after them."], "log10 of the calculated channels' forward rate per second at 200, 300 and 400 °C": {"ωB97M-V": [-7.6, -3.8, -1.2], "PBE0-D3(BJ)": [-9.8, -5.4, -2.5], "r²SCAN-D4": [-9.9, -5.5, -2.6], "ωB97M(2)": [-8.0, -4.1, -1.5], "CCSD(T)": [-8.0, -4.1, -1.5]}, "notes_on_the_results": {"doubts": ["This molecule is one of the check's. At 327 °C and high pressure, ωB97M-V's rate for single molecules is 25 times too fast."]}}}}, "simulated_growth": {"about": "Simulated every 25 °C. Growth is the metal's atoms a nm² in the last cycle, and counts from 0.15. It's unlimited, as in chemical vapour deposition, if it's over 30 or if a dose of the precursor by itself still deposits over a quarter as much after 200 to 1,900 s of it, on the shared steps, which lack any traps or routes that this cycle's add. That deposit may then still be changing, by tenfold or more. What one reactant deposits otherwise is named at about that share, and etching is a net loss of the metal. Such rates assume an endless supply of gas. Self-limited growth needn't be saturated, since the cycle may clear the residues that stop a reactant by itself. A window is where growth is self-limited, the metal's share of the deposit is within 9 at.% of the film's, the precursor doesn't go on depositing with its residues, and no foreign solid is named. One is named only if it's favoured at the end of every dose (in unlimited growth, of the precursor's), among the elements and the incomplete set of compounds, nearly all binary, that were calculated. The face also has to hold over one atom a nm² of each of its foreign elements, even if only in whole ligands, so a solid may be favoured within a window too. Of several, the one that gains most for each of its atoms is named, though another may be more stable. Where the cycles swing, and no solid passes that test in all of them, one that passes it in over half of them is named. All four functionals put every checked deposition from a halide, a carbonyl or RuO4 too far uphill, by about half of its enthalpy's mean size, so a lack of growth, or etching, may be false even where they agree.", "doubt": "Any metal from the precursor by itself grows at this compound face's rates, though it would soon cover the face, so such growth may be false. The precursor's carbon has no sink in the model's main runs, so any that stays shuts the face, and limits the growth by assumption. A lack of deposition by the precursor alone, or a window's upper end, is therefore no sign that it's stable. In the other limit, if its carbon can also become graphite with no barrier, which may be too easy, the precursor alone first goes on depositing at 625 °C in rev-vdW-DF2. Only bare C atoms and chains become graphite, so any other fragments can jam the face, and delay that by over 100 K. Whether rev-vdW-DF2 has a window rests on which adsorbates are assumed to crowd each other.", "rev-vdW-DF2": {"outcomes": {"50 to 125 °C": "self-limited growth, off the film's composition", "150 to 375 °C": "self-limited growth", "400 to 450 °C": "self-limited growth, with solid SiC favoured", "475 to 650 °C": "self-limited growth, with solid C favoured"}, "°C": [100, 150, 200, 250, 300, 350, 400], "Ni in a cycle": [7.8, 6.2, 4.0, 4.5, 4.0, 3.9, 3.6], "Si in a cycle": [8.0, 12, 8.0, 9.0, 8.0, 7.7, 7.3], "Ni from the precursor alone, with no sink for its carbon": [0, 0.012, 0, 0, 0, 0, 0], "Ni from the precursor alone, if its residues can form solids, and its carbon graphite, with no barrier": [0, 0.012, 0, 0, 0, 0, 0], "still_changing_in_the_last_cycle": "450 to 500 °C", "C left in broken ligands by its first dose": [10, 10, 17, 22, 20, 20, 20]}, "r²SCAN+rVV10": {"outcomes": {"50 to 125 °C": "self-limited growth, off the film's composition", "150 °C": "self-limited growth, off the film's composition; a dose converts or removes nearly all of the main solid within reach, so the amounts may depend on that assumed depth", "175 °C": "self-limited growth, off the film's composition", "200 to 425 °C": "self-limited growth", "450 to 500 °C": "self-limited growth, with solid SiC favoured", "525 to 575 °C": "no growth of NiSi2, with solid C favoured", "600 to 650 °C": "self-limited growth, with solid C favoured"}, "°C": [100, 150, 200, 250, 300, 350, 400], "Ni in a cycle": [3.6, 6.0, 5.9, 4.8, 3.4, 3.1, 3.0], "Si in a cycle": [3.5, 6.0, 12, 9.7, 6.8, 6.2, 5.9], "Ni from the precursor alone, with no sink for its carbon": [0.0063, 0, 0, 0, 0, 0, 0], "Ni from the precursor alone, if its residues can form solids, and its carbon graphite, with no barrier": [0.0063, 0, 0, 0, 0, 0, 0], "still_changing_in_the_last_cycle": "500 to 550 °C", "C left in broken ligands by its first dose": [7.2, 9.8, 16, 16, 16, 16, 15]}, "optB88-vdW": {"outcomes": {"50 to 150 °C": "self-limited growth, off the film's composition", "175 to 325 °C": "self-limited growth", "350 to 500 °C": "self-limited growth, with solid SiC favoured", "525 to 650 °C": "self-limited growth, with solid C favoured"}, "°C": [100, 150, 200, 250, 300, 350, 400], "Ni in a cycle": [6.2, 8.7, 3.7, 3.8, 4.2, 3.6, 3.5], "Si in a cycle": [6.2, 11, 7.3, 7.6, 8.3, 7.3, 7.0], "Ni from the precursor alone, with no sink for its carbon": [0, 0, 0, 0, 0, 0, 0], "Ni from the precursor alone, if its residues can form solids, and its carbon graphite, with no barrier": [0, 0, 0, 0, 0, 0, 0], "still_changing_in_the_last_cycle": "450 to 500 °C", "C left in broken ligands by its first dose": [10, 10, 11, 18, 20, 20, 20]}, "RPBE": {"outcomes": {"50 to 650 °C": "no growth of NiSi2"}, "°C": [100, 150, 200, 250, 300, 350, 400], "Ni in a cycle": [0, 0, 0, 0, 0, 0, 0], "Si in a cycle": [0, 0, 0, 0, 0, 0, 0], "Ni from the precursor alone, with no sink for its carbon": [0, 0, 0, 0, 0, 0, 0], "Ni from the precursor alone, if its residues can form solids, and its carbon graphite, with no barrier": [0, 0, 0, 0, 0, 0, 0], "still_changing_in_the_last_cycle": "500 °C", "C left in broken ligands by its first dose": [0, 0, 0, 0, 0, 0, 0], "at_400_°C_where_the_cycles_give_no_growth": {"left_on_each_nm2": {"Si*": 1.5}, "most_limiting_step": "NiCp2* → Ni(Cp)* + (Cp)*, in the dose and purge of NiCp2. Its barrier on the bare face is 0.68 eV. Made ten times faster both ways, it raises the growth a few cycles later from 1.9e-05 to 0.00017, the most of 13 tried that pile up no residue. Over the last 20 of 200 more cycles the mean growth is 0.00017 with that haste, and 2e-05 without."}}, "rev-vdW-DF2, if every adsorbate crowds every other": {"50 to 225 °C": "no growth of NiSi2", "250 °C": "self-limited growth, with solid SiC favoured; a dose converts or removes nearly all of the main solid within reach, so the amounts may depend on that assumed depth", "275 to 325 °C": "no growth of NiSi2, with solid C favoured", "350 to 625 °C": "no growth of NiSi2", "650 °C": "no growth of NiSi2; the precursor by itself deposits more if its residues can form Ni3C (which is unstable to its elements at 300 °C, and so stands for an impure film)"}}, "one_simulated_cycle": {"about": "Cycle 55 of rev-vdW-DF2's simulation at 275 °C, on each nm². Only the largest amounts are given.", "doses": [{"dose": "NiCp2", "gases_given_off_less_taken_up": {"NiCp2(g)": -4.2, "CpH(g)": 3.9}, "left_after_its_purge": {"Si*": 6.8, "cyclo[CCHCHCHCH]*": 3.9, "cyclo[CH(Si)CHCHCHCH]*": 0.48}, "change_in_solids": {"NiSi2(s)": 4.1}}, {"dose": "Si2H6", "gases_given_off_less_taken_up": {"H2(g)": 8.3, "CpH(g)": 4.3, "Si2H6(g)": -4.2, "cyclo[CH2CH2CH2CHCH](g)": 0.043}, "left_after_its_purge": {"Si*": 16}, "change_in_solids": {}}]}, "simulated_window_up_to_400_°C": {"rev-vdW-DF2": "150 to 375 °C", "r²SCAN+rVV10": "200 to 400 °C", "optB88-vdW": "175 to 325 °C", "RPBE": "none", "agreement": "The functionals disagree on whether there is one.", "rev-vdW-DF2, if every adsorbate crowds every other": "none", "what the precursor's own deposition leaves of each window if its carbon can also become graphite with no barrier": {"rev-vdW-DF2": "150 to 375 °C", "r²SCAN+rVV10": "200 to 400 °C", "optB88-vdW": "175 to 325 °C"}, "caveat": "Within rev-vdW-DF2's window, a long dose of the precursor by itself favours solid C. It might go on decomposing on that solid, which the model can't show, so a real window may end far lower.", "solids_within_a_cycle": "At 275 °C rev-vdW-DF2 favours solid SiC after NiCp2, by 0.45 eV an atom. The model keeps such atoms on top, for another dose to remove, so a real film may be less pure, or that solid.", "self-limited growth, without the window's other conditions": {"rev-vdW-DF2": "50 to 400 °C", "r²SCAN+rVV10": "50 to 400 °C", "optB88-vdW": "50 to 400 °C", "RPBE": "none"}}}